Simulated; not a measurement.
{"formula": "Mg2Cu", "space_group": "Fddd", "property": "relaxed structure and ground state", "method": {"name": "vdW-DF3-opt2", "program": "VASP 6.6.1", "in_general": "The crystal is relaxed with density functional theory in VASP, a plane-wave PAW code, using vdW-DF3-opt2, a nonlocal van der Waals functional, with spin. DFT starts from a learned potential's guess (PET-MAD or PET-OMat) where that lies near the starting structure, and from the starting structure too where the guess goes far. A few collinear magnetic orders are tried wherever a moment survives, and the relaxation keeps the starting symmetry unless such an order lowers it. All this is at 0 K, for perfectly ordered crystals, without zero-point energy, spin–orbit coupling or a Hubbard U. VASP gives the energies, forces and stresses, and our own optimiser moves the atoms and the cell, with the stress corrected for the finite cutoff."}, "structure": {"origin_choice": 2, "cell": {"a": 5.24, "b": 8.978, "c": 18.208}, "sites": [["Mg", "16f", 0.125, 0.2911, 0.125], ["Mg", "16g", 0.125, 0.125, 0.5414], ["Cu", "16g", 0.125, 0.125, 0.2517]], "relaxed_in": "vdW-DF3-opt2", "starting_structure": "a measured one from the Crystallography Open Database", "before_relaxation": {"space_group": "Fddd", "origin_choice": 2, "cell": {"a": 5.284, "b": 9.07, "c": 18.25}, "sites": [["Mg", "16f", 0.125, 0.286, 0.125], ["Mg", "16g", 0.125, 0.125, 0.536], ["Cu", "16g", 0.125, 0.125, 0.253]]}}, "values": {"volume_Å3_per_atom": 17.84, "density_g_per_cm3": 3.48, "formation_energy_eV_per_atom": -0.114, "band_gap_eV": 0.0, "magnetic_order": "none"}, "measured": ["Measured at an unlisted temperature: a = 5.284 Å, b = 9.070 Å and c = 18.250 Å (Zeitschrift für Metallkunde 42, 321, 1951; COD 1525235). The relaxed volume is 2.1% smaller. In the measured cell, the relaxed fractional coordinates put every atom within 0.10 Å of its measured place."], "notes_on_the_results": {"notes": ["Relaxed Mg₂Cu: space group Fddd, 12 atoms in the primitive cell, 17.84 Å³ per atom, 3.48 g/cm³", "Neighbours: Mg1 has 4 Cu (2 at 2.71 and 2 at 2.75 Å) and 11 Mg at 2.98 to 3.39 Å. Mg2 has 4 Cu (2 at 2.70 and 2 at 2.73 Å) and 11 Mg at 3.00 to 3.39 Å. Cu has 2 Cu at 2.60 Å and 8 Mg at 2.70 to 2.75 Å.", "Formation energy: −0.114 eV per atom, from hcp Mg (space group P6_3/mmc) and fcc Cu (space group Fm-3m).", "Magnetism: no moments. No lower state came from starting with parallel spins.", "Band gap (vdW-DF3-opt2): none, so it is a metal. Its electrons could fill whole bands, but these overlap the next by at least 1.43 eV. The density of states at the Fermi level, averaged over about 0.1 eV, is 0.30 per eV per atom."]}, "run_times": {"this_calculation": ["VASP, vdW-DF3-opt2 single point, 4 runs (12 atoms): from 53 s (20 k-points, spin-polarised, light settings) to 3.1 min (256 k-points) on 16 vCPUs (AMD EPYC), summing to 8.0 min.", "The learned potential PET-OMat, finite-difference Hessian to precondition DFT's relaxation, 2 runs (12 atoms): 10 s each on 4 vCPUs (AMD EPYC).", "VASP, vdW-DF3-opt2 relaxation, 2 runs (12 atoms): 5.6 min (96 k-points, 4 steps) and 7.8 min (256 k-points, 5 steps) on 16 vCPUs.", "VASP, vdW-DF3-opt2 single point with band energies (12 atoms, 256 k-points, bands at 97 k-points): 3.4 min on 16 vCPUs (AMD EPYC).", "Together these used 6.6 vCPU-hours."]}}